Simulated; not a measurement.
{"formula": "Rb6CrP4", "space_group": "P6_3mc", "property": "relaxed structure and formation energy", "method": {"name": "r²SCAN+rVV10", "program": "dft"}, "notes": ["A learned potential took the relaxation's first steps, and DFT finished it. No distortion of lower symmetry was looked for, except any that an order of spins or orbitals brings, so the crystal may be unstable against one.", "The hull is built from a list of measured and predicted phases of these elements, in the same method. Most of those were relaxed by a learned potential and then loosely by DFT, which in a few left the potential's cell as it was.", "In our tests the cohesive energies of 22 transition metals missed by 0.4 eV per atom on average, and a compound carries its elements' errors in proportion.", "A label such as Rb1 counts that element's sites, in the structure's order.", "The formation energy is relative to bcc Rb, antiferromagnetic bcc Cr and black P (measured enthalpies usually start from red P or else from white P, which lies higher).", "Our list of phases has no other structure of this formula, so none was compared.", "r²SCAN puts the magnetic metals Cr, Fe and Co too low in energy beside many of their compounds, so one that has been made can seem unstable, most of all where that element is among its competing phases. In our tests, the formation energies of CoSb, Co₂P, Zr₂Co, HfCo₂, FeGe, FeSi and Cr₃Si lay about 0.1 to 0.2 eV per atom above measured ones, but those of Pt's alloys with Cr or Fe (CrPt₃, FePt, FePt₃ and Fe₃Pt) lay about as far below."], "caution": "Some of these results are doubtful; see the notes after them.", "values": {"formation_energy_eV_per_atom": -0.411, "energy_above_hull_meV_per_atom": 34, "cohesive_energy_eV_per_atom": 2.49, "band_gap_eV": 0.28, "gap_is_direct": false, "least_direct_gap_eV": 0.51, "density_g_per_cm3": 3.1, "volume_Å3_per_atom": 33.5, "magnetic_order": "none", "dimensions_of_bonding": 3, "is_polar": true, "nearest_neighbours_Å": {"Cr–P": 2.19, "Rb–P": 3.32}, "neighbours": {"Rb1": "4 P (1 at 3.32, 1 at 3.33 and 2 at 3.48 Å) [RbP₄, with angles of 65, 102, 110 and 139°]", "Rb2": "6 P at 3.39 to 3.77 Å, 1 Cr at 3.63 Å and 2 Rb at 3.76 Å", "Cr": "4 P (1 at 2.19 and 3 at 2.22 Å) [CrP₄ tetrahedron]", "P1": "1 Cr at 2.19 Å and 9 Rb (3 at 3.32, 3 at 3.64 and 3 at 3.77 Å)", "P2": "1 Cr at 2.22 Å and 7 Rb at 3.33 to 3.48 Å"}, "lowest_mixture_of_other_formulas": [{"formula": "Rb5P4", "space_group": "C2/m", "share_of_atoms": 0.468, "formation_energy_eV_per_atom": -0.521, "structure_is_by_analogy": true}, {"formula": "RbCrP", "space_group": "P4/nmm", "share_of_atoms": 0.273, "formation_energy_eV_per_atom": -0.453, "structure_is_by_analogy": true}, {"formula": "Rb3P", "space_group": "P6_3/mmc", "share_of_atoms": 0.26, "formation_energy_eV_per_atom": -0.301, "structure_is_by_analogy": true}], "energy_above_that_mixture_meV_per_atom": 34}, "structure": {"cell": {"a": 10.174, "c": 8.221}, "sites": [["Rb", "6c", 0.1452, 0.8548, 0], ["Rb", "6c", 0.4665, 0.5335, 0.3127], ["Cr", "2b", "1/3", "2/3", 0.7072], ["P", "2b", "1/3", "2/3", 0.974], ["P", "6c", 0.2136, 0.7864, 0.6218]], "relaxed_in": "r²SCAN+rVV10", "before_relaxation": {"source": "a guess, made by putting other elements into another crystal's structure, and relaxing or resizing it with learned potentials", "space_group": "P6_3mc", "cell": {"a": 10.332, "c": 8.307}, "sites": [["Rb", "6c", 0.1463, 0.8537, 0], ["Rb", "6c", 0.4671, 0.5329, 0.3178], ["Cr", "2b", "1/3", "2/3", 0.713], ["P", "2b", "1/3", "2/3", 0.9797], ["P", "6c", 0.2153, 0.7847, 0.6277]]}}, "notes_on_the_results": {"notes": ["With a gap as narrow as this crystal's, r²SCAN+rVV10 can put the wrong valley lowest, as it does in Ge.", "The relaxed crystal is itself among the listed phases, one built by analogy with a form of Rb₆MoP₄.", "No lower state came from starting with parallel or opposed spins.", "The band gap is indirect, from Γ to K. The least direct gap lies at a point near k = (0.23, 0.23, 0). Here k is in the reciprocal axes of the conventional cell.", "In r²SCAN+rVV10, a gap as narrow as this crystal's is often half the real one, or less."], "on_the_method": {"known_error": "On compounds with a large volume per atom in our tests, it missed measured formation enthalpies by 0.06 eV per atom and volumes by 1.7% on average. Its competing phases and elements may have used any of our builds. Put on one zero, their energies agreed within 0.13 meV per atom in nine of ten, but about one magnetic run in fifty ended in another state."}}, "run_times": {"relaxation_and_ground_state": ["The learned potential PET-OMat, first guess at the structure, which DFT may not use (22 atoms): 10 s on 4 vCPUs (AMD EPYC).", "r²SCAN+rVV10 single point, 10 runs: from 6 s (22 atoms, 3×3×3 k-mesh, spin-polarised, light settings) to 36 s (22 atoms, 4×4×4 k-mesh, spin-polarised, light settings) on 16 vCPUs, summing to 3.8 min.", "r²SCAN+rVV10 single point, 2 runs (22 atoms, light settings): 22 s (3×3×3 k-mesh) and 24 s (48 k-points) on 4 vCPUs (Intel Xeon).", "r²SCAN+rVV10 relaxation (22 atoms, 36 k-points, 6 steps): 14 s on 16 vCPUs (AMD EPYC).", "r²SCAN+rVV10 single point with band energies, 2 runs (22 atoms, 36 k-points): 8 s (bands at 18 k-points) and 13 s (bands at 47 k-points) on 16 vCPUs (AMD EPYC).", "Together these used 74 vCPU-minutes."]}}